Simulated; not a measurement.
{"material": "amorphous Zr₅₁Al₃₀Y₁₉ oxide", "nominal_atomic_percent": {"Al": 10.89, "O": 63.7, "Y": 6.9, "Zr": 18.51}, "how_its_cells_were_made": "The learned potential PET-MAD-S 1.6 cooled 6 melts of about 101 atoms (starting temperature 3700 to 4200 K) at 80 to 92 K/ps, with its pressure corrected to DFT's, to 45% of their starting temperature, and then to 300 K in a few ps. VASP, in r²SCAN+rVV10 without spin, then relaxed each glass's atoms and volume at 0 K. Springs kept the hot anions from pairing. So fast a quench leaves more disorder than a real glass has, and the composition may really crystallise or unmix.", "cell": "Number 2 of 6. One cell's values scatter about the glass's.", "atoms_in_the_cell": {"Al": 11, "O": 63, "Y": 7, "Zr": 18}, "structure": {"method": "A learned potential's quench, last relaxed in r²SCAN+rVV10 by our DFT code.", "cubic_cell_side_angstrom": 10.83, "positions_angstrom": {"Al": [[4.7, 4.77, 4.96], [9.2, 6.07, 1.34], [5.7, 10.81, 6.31], [4.91, 2.76, 6.66], [1.29, 5.97, 10.61], [4.19, 4.28, 10.62], [0.84, 5.95, 7.64], [0.66, 8.59, 5.68], [1.39, 2.15, 0.35], [6.32, 4.42, 8.24], [3.29, 6.71, 6.86]], "O": [[2.13, 3.2, 1.54], [8.61, 7.56, 0.33], [4.31, 10.63, 5.22], [1.82, 7.18, 1.05], [7.89, 5.11, 0.47], [0.13, 5.39, 6.16], [9.44, 7.14, 2.76], [4.68, 1.18, 2.81], [4.02, 7.88, 3.31], [5.76, 9.86, 7.81], [9.27, 4.65, 2.68], [2.34, 9.77, 2.56], [8.67, 2.59, 4.92], [8.13, 8.33, 7.83], [1.19, 7.62, 4.21], [6.12, 8.3, 9.91], [8.39, 10.41, 9.87], [4.73, 5.8, 0.42], [1.15, 0.6, 1.11], [9.31, 10.06, 4.08], [5.63, 4.35, 6.6], [8.95, 0.32, 7.24], [6.74, 8.02, 5.75], [2.42, 4.61, 10.14], [6.63, 6.06, 8.75], [9.84, 7.91, 5.48], [2.52, 5.26, 7.46], [0.48, 9.86, 9.76], [6.05, 1.54, 7.1], [0.87, 7.02, 9.15], [4.99, 3.78, 9.15], [7.17, 10.73, 5.35], [0.09, 4.46, 8.5], [3.02, 9.36, 10.15], [1.73, 7.58, 6.74], [4.69, 3.04, 1.02], [6.11, 5.24, 4.0], [0.93, 5.23, 3.4], [5.82, 0.89, 9.87], [5.1, 10.29, 1.06], [1.05, 10.24, 5.1], [9.72, 1.75, 9.19], [7.78, 2.16, 10.78], [4.37, 6.44, 5.55], [0.64, 2.18, 6.92], [3.97, 7.85, 7.99], [7.87, 3.49, 8.24], [7.73, 0.2, 1.87], [8.62, 5.18, 5.27], [3.57, 4.91, 3.47], [10.77, 9.3, 7.36], [6.99, 2.45, 2.85], [3.33, 2.4, 7.25], [1.67, 1.85, 9.51], [2.13, 10.65, 7.61], [10.57, 5.47, 0.38], [10.44, 9.57, 1.62], [1.79, 1.78, 3.74], [4.34, 2.97, 4.94], [6.23, 9.27, 3.41], [9.95, 1.39, 2.87], [6.71, 7.13, 2.15], [10.58, 2.75, 0.63]], "Y": [[0.24, 3.3, 2.71], [9.59, 3.69, 6.66], [9.28, 3.86, 10.12], [8.23, 8.84, 2.18], [9.45, 8.57, 9.46], [2.47, 1.04, 5.73], [9.53, 0.76, 0.57]], "Zr": [[8.58, 9.37, 6.12], [1.99, 3.4, 8.32], [2.38, 6.61, 2.99], [0.07, 0.56, 8.05], [0.46, 10.74, 3.24], [1.52, 9.38, 0.76], [1.96, 8.91, 8.41], [5.0, 9.89, 9.91], [10.21, 6.21, 4.37], [7.74, 4.1, 3.8], [8.1, 0.94, 3.83], [6.12, 1.45, 1.09], [6.5, 6.55, 0.19], [3.59, 2.87, 2.86], [5.82, 7.34, 4.0], [7.63, 1.21, 8.8], [4.42, 10.03, 3.09], [6.17, 7.78, 7.74]]}}, "density": {"method": "The volume that VASP's r²SCAN+rVV10 gave after the learned potential's quench.", "known_error": "It was 4% from the measured density (root mean square) in 45 oxide glasses and dense films.", "g_per_cm3": 4.67}, "thermal_conductivity": {"method": "Calculated by the harmonic theory of Allen and Feldman, in r²SCAN+rVV10 without spin, by our plane-wave PAW DFT code. That relaxed the cell's atoms again at its volume, to 0.003 eV/Å, and found its force constants by perturbation theory, at 500 eV and Γ. They were interpolated to 4×4×4 wavevectors, with the long-ranged forces of the Born charges. A mode's diffusivity sums its couplings to the others by the heat flux, and we gave that sum's delta function a Gaussian's standard deviation of 1.2 meV, which is four spacings of the lower half of the modes. The modes have Bose–Einstein statistics, and the structure is frozen at every temperature. Anharmonicity, the long free paths of sound waves, any electrons' heat and a film's interfaces are left out.", "known_error": "It usually reads low, and it failed its check on films. For about 55 bulk oxide glasses at room temperature, it gave a median 0.8 of the measured value, and 0.65 to 1.1 for eight in ten. About a quarter of those were measured as diffusivities, which we multiplied by our own heat capacities. For 19 oxide and nitride films the median was 0.8 too, but that range was 0.5 to 1.6, and it predicted the changes between one laboratory's films no better than assuming none. In–Zn and In–Ga–Zn oxides read 0.45 to 0.75, and no oxide of Hf or Zr could be checked. Other temperatures are nearly unchecked, and the cold values can be much lower still, as Si₃N₄'s was at 100 K.", "at_300_k_w_per_m_k": 1.0, "along_x_y_and_z_at_300_k_w_per_m_k": [0.937, 1.0, 1.07], "by_temperature_w_per_m_k": {"100 K": 0.472, "150 K": 0.677, "200 K": 0.825, "250 K": 0.929, "300 K": 1.0, "400 K": 1.1, "500 K": 1.15, "600 K": 1.18}}, "dielectric_response": {"method": "Perturbation theory in r²SCAN+rVV10 by our DFT code, on a shifted 2×2×2 mesh, with the ions' part from the harmonic modes at Γ. One soft mode can dominate that part in a cell.", "known_error": "These weren't themselves checked against measurements. In 356 oxide cells both constants were a median 2% above those of a method in VASP, whose static constant erred by about 25% against measured oxides. That one was 1.6 to 1.8 times too high for five of nine films with much La or Zr, and only 0.4 to 0.6 of the four highest measured constants, those of Nb₂O₅, SrTa₂O₆, LaLuO₃ and a bismuth borate.", "electronic_dielectric_constant": 3.89, "static_dielectric_constant": 15.8, "mean_born_charges_e": {"Al": 2.9, "O": -2.32, "Y": 3.75, "Zr": 4.9}}, "run_times": ["r²SCAN+rVV10 relaxation, perturbation theory with a field and Allen–Feldman sums in our DFT code (99 atoms): 458 s on 16 vCPUs (AMD EPYC)."]}